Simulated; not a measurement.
{"material": "amorphous NbTaO₅ on GaN", "family": "amorphous insulators on GaN and silicon carbide", "design": {"channel": "GaN", "host": "Nb", "guest": "Ta", "share": 0.5, "nitrogen": 0}, "what": "band alignment of amorphous NbTaO₅ on GaN(0001)", "method": "The line-up is the mean of 10 stacks in r²SCAN, and the insulator's edges are the median of 6 vibrating cells in dielectric-dependent PBE0. All were quenched with the learned potential PET-MAD. The channel's edges are HSE06's, with spin–orbit coupling. The code is our DFT code, but for the channel's lattice and spin–orbit shift and the permittivity, which are VASP's. The interfaces are abrupt, with no interlayer. A stack has a gap if r²SCAN gives it over 0.3 eV at its one k-point. The others are averaged in, and the barriers are unsound if they are the majority. VASP is version 6.6.1, in our patched build r9 for the channel, and our patched build r10 for the permittivity. Stacks and cells of the glass are tested by their structures, with limits of our own, and those that fail are left out of the means. A stack fails if no chain of bonds leads through its insulator, if it holds a molecule of N₂, or if it partly crystallised. A cell of the glass fails for either of the last two reasons, and also counts as partly crystallised if neighbouring cations' bond-order vectors q₆ overlap by over 0.5 on average. One with a bond between two anions is also run in r²SCAN on 2×2×2 k-points, and fails unless it has a gap of at least 0.5 eV there. Any that fail several tests are counted under only one. The method's own check against measurements was made without these tests. In 3 of the 6 cells of the glass that count, the conduction edge passes over a different number of empty levels in the snapshot than at rest, so its shift with the vibrations is partly a change of level. PET-MAD gives forces in two ways, as the gradient of its energy and by a quicker direct prediction, which needn't agree with it. The glass alone was quenched with the gradient. The stacks, and the glasses in the method's own check against measurements, were quenched with the direct forces. On average, the middles of the stacks' films are 82% as dense as the glass. The optical permittivity is from r²SCAN in VASP.", "check_against_measurements": {"summary": "Barriers for holes were compared with 18 photoemission values from three groups, mostly of simple oxides on GaN. A change of insulator within one group's values was 0.63 eV off, against 1.03 eV for predicting no change, but among the metal oxides alone it was hardly better than predicting no change. Barriers for electrons failed the same check (1.6 eV off, no better than no change), and oxynitrides, the interface's own dipole and the other properties are unchecked.", "properties": {"barrier for holes": {"bar": "missed, with an error in a change of 0.63 eV, where 0.5 was allowed and predicting no change gives 1.03", "least_change_taken_as_resolved": "0.65 eV"}}, "failed": {"barrier for electrons": "an error in a change of 1.63 eV, against a bar of 0.50 and 1.60 for predicting no change"}}, "known_limit": "Against 12 measured cases on GaN and SiC, ten of this method's conduction edges were within about 0.8 eV, as often high as low. MgO's was about 3 eV too low, and that of an oxide of Al and Ti 1.5 eV too high. So a change in the barrier for electrons between insulators was no better than predicting none.", "caveats": ["By our own rule, a cell is partly crystallised if its cations' strongest Bragg peak is over half a perfect crystal's. Glassy ones have 0.15 to 0.4 of it, and some lie between.", "The hybrid's gaps of these glasses can miss those of real films by about 2 eV either way. Silica's is 9.9 eV against a measured 8.9 (Afanas'ev and Stesmans, 2000), and MgO's barriers on GaN are 2.3 eV for holes and 0.1 for electrons, against a measured 1.2 and 2.8 (Supardan and colleagues, 2019)."], "against_photoemission": "This very pair wasn't compared. In the check's Ta₂O₅ on GaN, the insulator's conduction edge over the channel's valence edge is 0.78 eV above one group's measured value, and the barrier for holes is 0.44 eV above one group's measured value. This design may miss by another amount.", "percent_of_stacks_with_a_gap": 100.0, "channel_gap_ev": 3.154, "values": {"electron_barrier_ev": 0.762, "hole_barrier_ev": 1.23, "insulator_gap_ev": 5.145, "density_g_cm3": 5.191, "optical_permittivity": 3.956}, "standard_errors_of_sampling": {"electron_barrier_ev": 0.087, "hole_barrier_ev": 0.072, "insulator_gap_ev": 0.103, "density_g_cm3": 0.125, "optical_permittivity": 0.124}, "tests_of_the_structures": {"stacks": {"calculated": 10, "passed": 10}, "cells_of_the_glass": {"calculated": 6, "passed": 6}}, "definitions": "The barrier for holes is the channel's valence edge less the insulator's, and that for electrons is the insulator's conduction edge less the channel's. By our own rule, the glass's valence edge passes over one filled level for every 20 anions, which in oxides usually puts it 0.2 to 0.7 eV under the highest, and with nitrogen can put it further. Its conduction edge passes over up to as many empty levels that are spread over fewer than ten atoms.", "run_times": ["r²SCAN and HSE06 on the channel's crystal in our DFT code (4 atoms): 11 s on 16 vCPUs (Intel Xeon).", "melt and quench of the insulator on the channel with PET-MAD, 10 runs (282 atoms): 754 to 1,486 s each on 16 vCPUs (AMD EPYC, Intel Xeon).", "r²SCAN relaxation of the stack in our DFT code, 10 runs (372 atoms): 344 to 910 s each on 16 vCPUs (AMD EPYC, Intel Xeon).", "melt, quench and vibrations of the glass with PET-MAD, on its energy's gradient, 6 runs (98 atoms): 2,170 to 2,388 s each on 4 vCPUs (Intel Xeon).", "r²SCAN relaxation of the glass in our DFT code, 6 runs (98 atoms): 150 to 991 s each on 16 vCPUs (AMD EPYC, Intel Xeon).", "levels of the glass in our DFT code, once with HSE06 and twice with dielectric-dependent PBE0, 6 runs (98 atoms): 234 to 386 s each on 16 vCPUs (AMD EPYC)."]}